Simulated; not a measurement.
{"formula": "TiFe", "space_group": "Pm-3m", "property": "surface energy and work function", "of": {"face": "(1 1 1)", "terminations": ["Fe, with Ti at 0.85 Å beneath it as cut", "Ti, with Fe at 0.85 Å beneath it as cut"]}, "method": {"name": "r²SCAN on a slab", "program": "dft", "known_error": "In our r²SCAN tests, work functions were 0.2 eV too low on average and up to 0.7 (37 faces of 16 crystals), and five elements' mean surface energies within 21% of measurement; compounds' are untested."}, "notes": ["The slab has no spin, so any moment that Fe would take up at the face is left out.", "The surface stress is rough: in our test on one face of a metal, it went from 0.8 to 1.9 N/m with the mesh and the thickness.", "The cut breaks 40.1 Ti–Fe (2.54 Å), 20.1 Fe–Fe (2.94 Å) and 20.1 Ti–Ti (2.94 Å) bonds per nm², for the two new faces together.", "The slab's two sides differ, so its energy and stress are their means, and any pair of numbers is in the order of the terminations.", "The slab is bare and stoichiometric. A learned potential (PET-OMat) chose its cut and starting positions, from which r²SCAN relaxed it, with its middle held. A reconstruction may have been missed, and no other thickness was tried."], "values": {"mean_surface_energy_J_per_m2": 3.32, "work_function_eV": [4.11, 3.26], "mean_tensile_surface_stress_averaged_over_directions_N_per_m": 2.3, "outer_atoms_move_out_from_slab_middle_A": [{"Fe": -0.28}, {"Ti": -0.1}]}, "structure": {"cell": {"a": 2.938}, "sites": [["Ti", "1a", 0, 0, 0], ["Fe", "1b", 0.5, 0.5, 0.5]], "relaxed_in": "r²SCAN", "starting_structure": "a measured one from the Crystallography Open Database", "slab": {"atoms": 18, "thickness_A": 15.3, "surface_cell": {"a": 4.15, "b": 4.15, "gamma": 60.0}}}, "ground_state": {"method": "r²SCAN", "program": "dft", "energy_above_hull_meV_per_atom": 0, "magnetic_order": "none"}, "notes_on_the_results": {"notes": ["Another cut of this face gives 3.25 J/m²."]}, "run_times": {"this_property": ["The learned potential PET-OMat, first guess at the structure, which DFT may not use (2 atoms): 14 s on 4 vCPUs (AMD EPYC).", "The learned potential PET-OMat, screening and relaxations of candidate slabs, 3 runs (at most 112 atoms): from 22 s (1 face) to 42 s (7 faces) on 16 vCPUs (AMD EPYC), summing to 87 s.", "r²SCAN relaxation in a fixed cell, 5 runs (cell with vacuum): from 10 s (10 atoms, 169 k-points, 5 steps) to 52 s (36 atoms, 54 k-points, 6 steps) on 16 vCPUs (AMD EPYC), summing to 2.1 min.", "r²SCAN single point, 4 runs (cell with vacuum): from 18 s (16 atoms, 247 k-points) to 57 s (36 atoms, 104 k-points) on 16 vCPUs (AMD EPYC), summing to 2.0 min.", "r²SCAN single point, 6 runs: from 10 s (2 atoms, 8,303 k-points) to 33 s (4 atoms, 4,056 k-points) on 4 vCPUs (AMD EPYC), summing to 2.2 min.", "Together these used 1.7 vCPU-hours.", "These runs were for 5 cuts of its faces together."]}}